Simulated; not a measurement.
{"formula": "C22H36N4O12", "space_group": "P-1", "property": "effective masses", "method": {"name": "r²SCAN+rVV10 without spin–orbit coupling or phonons, as the bare bands' conductivity masses, averaged over each edge's carriers at 300 K", "program": "The DFT code and BoltzTraP2 26.3.1"}, "notes": ["A carrier's mass is the harmonic mean over directions.", "The distance to the next band is the least at one k-point, among the states within 0.1 eV of the edge.", "A density-of-states mass gives the effective density of states at 300 K, and can lie under the conductivity mass where a band isn't parabolic.", "Values are capped at 50 mₑ. A heavier mass is only rough, and the interpolation's noise can make it far too light.", "Coordinates of k are in the reciprocal axes of the conventional cell.", "The remaining notes are on the crystal's structure and ground state.", "In a crystal of molecules, the gap in r²SCAN+rVV10 was typically 35 to 45% narrower than by G₀W₀ in our tests."], "values": {"electron_mass_mₑ": 7.9, "electron_masses_by_direction_mₑ": {"along a": 2.9, "along c": 43, "normal to the ac plane": "over 50"}, "electron_density_of_states_mass_mₑ": 6.5, "effective_density_of_conduction_states_at_300_K_per_cm3": 4.2e+20, "conduction_bottom_at": "zone-boundary point k = (0.5, 0, −0.5)", "distance_to_the_next_conduction_band_eV": 0.35, "hole_mass_mₑ": 7.6, "hole_masses_by_direction_mₑ": {"along [1−10]": 2.7, "at 17° from [110]": 43, "at 4° from the normal to the ab plane": "over 50"}, "hole_density_of_states_mass_mₑ": 8.7, "effective_density_of_valence_states_at_300_K_per_cm3": 6.4e+20, "valence_top_at": "zone-boundary point k = (0.5, −0.5, 0.5)", "distance_to_the_next_valence_band_eV": 0.05}, "structure": {"cell": {"a": 6.67, "b": 8.684, "c": 11.016, "alpha": 102.12, "beta": 90.93, "gamma": 92.61}, "sites": [["C", "2i", 0.0017, 0.3184, 0.1277], ["C", "2i", 0.075, 0.4998, 0.5407], ["C", "2i", 0.0961, 0.5311, 0.875], ["C", "2i", 0.0921, 0.0669, 0.6421], ["C", "2i", 0.1518, 0.3091, 0.207], ["C", "2i", 0.2441, 0.6195, 0.5569], ["C", "2i", 0.2447, 0.1585, 0.2151], ["C", "2i", 0.2844, 0.0822, 0.8382], ["C", "2i", 0.4241, 0.1902, 0.9316], ["C", "2i", 0.4271, 0.1968, 0.672], ["C", "2i", 0.4317, 0.6962, 0.236], ["H", "2i", 0.0449, 0.9543, 0.3104], ["H", "2i", 0.0563, 0.7873, 0.937], ["H", "2i", 0.0597, 0.1354, 0.5724], ["H", "2i", 0.0733, 0.4149, 0.6001], ["H", "2i", 0.1434, 0.0578, 0.881], ["H", "2i", 0.1563, 0.9559, 0.5995], ["H", "2i", 0.1664, 0.2692, 0.7718], ["H", "2i", 0.2086, 0.4144, 0.2717], ["H", "2i", 0.2903, 0.6762, 0.2792], ["H", "2i", 0.3075, 0.6819, 0.0591], ["H", "2i", 0.3054, 0.869, 0.15], ["H", "2i", 0.3527, 0.9714, 0.7982], ["H", "2i", 0.3536, 0.2998, 0.9712], ["H", "2i", 0.389, 0.2541, 0.5962], ["H", "2i", 0.4652, 0.1314, 1.0059], ["H", "2i", 0.4889, 0.6895, 0.6539], ["H", "2i", 0.4925, 0.0843, 0.6334], ["H", "2i", 0.4978, 0.5833, 0.2005], ["O", "2i", 0.0249, 0.406, 0.804], ["O", "2i", 0.1887, 0.0343, 0.1382], ["O", "2i", 0.2465, 0.5371, 0.9467], ["O", "2i", 0.2522, 0.7284, 0.5023], ["O", "2i", 0.3832, 0.5964, 0.6373], ["O", "2i", 0.3748, 0.1637, 0.3014], ["N", "2i", 0.2384, 0.161, 0.7336], ["N", "2i", 0.3888, 0.7673, 0.1276]], "relaxed_in": "r²SCAN+rVV10", "starting_structure": "a measured one from the Crystallography Open Database"}, "ground_state": {"method": "r²SCAN+rVV10", "program": "dft", "energy_above_hull_meV_per_atom": 164, "magnetic_order": "none"}, "notes_on_the_results": {"notes": ["Electrons, whose edge lies at the zone-boundary point k = (0.5, 0, −0.5): 2.90 mₑ along a, 42.8 along c and 82 normal to the ac plane, with a harmonic mean of 7.88. Their density-of-states mass, with all bands and valleys, is 6.53 mₑ. At the edge's own wavevector, the next band lies 0.43 eV higher. Among the states within 0.1 eV of the edge, that vertical distance falls to about 0.35 eV.", "Holes, whose edge lies at the zone-boundary point k = (0.5, −0.5, 0.5): 2.72 mₑ along [1−10], 43.3 at 17° from [110] and 330 at 4° from the normal to the ab plane, with a harmonic mean of 7.63. Their density-of-states mass, with all bands and valleys, is 8.67 mₑ. At the edge's own wavevector, the next band lies 0.15 eV lower. Among the states within 0.1 eV of the edge, that vertical distance falls to about 0.05 eV."], "on_the_method": {"known_error": "We have no test on crystals of molecules or on bands as narrow as its electrons' and holes', whose masses depend strongly on the functional, and whose real carriers often hop as small polarons."}}, "run_times": {"this_property": ["r²SCAN+rVV10 single point with band energies, 5 runs (74 atoms, 18 k-points): from 15 s (bands at 46 k-points) to 77 s (bands at 320 k-points) on 16 vCPUs, summing to 3.9 min.", "BoltzTraP2, band interpolation and Boltzmann transport (74 atoms, 8 bands, 402 irreducible k-points): 4 s on 4 vCPUs (Intel Xeon).", "Together these used 62 vCPU-minutes."]}}